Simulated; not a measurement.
{"fragment": "HN(CH3)2", "formula": "C2H7N", "covered_by": "C*, 12 in the cell, or 8.8 a nm²", "face": "γ-TiAl(110)", "about": "Part of a network of reactions for the thermal atomic layer deposition of TiAl on itself. The slab was cut from the crystal at rev-vdW-DF2's lattice (a = 2.808, c = 4.064 Å), and is 8.4 Å thick, with its lowest 57% of atoms held and Al outermost. Its indices are those of the usual four-atom cell, whose a is √2 times that one. In rev-vdW-DF2 it had the lowest surface energy, by only 1 to 3%, of 8 endings of 5 low-index faces that aren't polar, each in its smallest cell, at chemical potentials midway between those of the film's equilibria with its two neighbouring solids. In rev-vdW-DF2's tests of this slab with Cl, CO and an adatom, a finer k-mesh than the energies' moved an energy of adsorption by up to 0.02 eV (1.3%), a wider cell (where the site was the same) by 0.02 eV (1.4%), and more held layers by 0.09 eV (6.0%), where the percentages are of those energies' mean size. The film is taken to be this form of the crystal, though it may grow in another, or be amorphous. The clean slab has no moment in rev-vdW-DF2, but r²SCAN+rVV10 has a magnetic state that is 5 meV an atom lower, which isn't used.", "method": "Plane-wave PAW DFT in our DFT code. rev-vdW-DF2 made the structures and vibrations, from starts that learned potentials proposed, and r²SCAN+rVV10, optB88-vdW and RPBE are single points on those structures. optB88-vdW is close kin to rev-vdW-DF2, so their agreement shows little. RPBE has no dispersion, so it binds large fragments too weakly, to the slab and to each other. A star marks what is adsorbed. Energies are electronic, with no zero-point energy unless they say so. PET-MAD ran with D3 dispersion. The slab is Al48Ti36, with its lowest 48 atoms held, in a cell of 1.37 nm² by 25 Å, with a dipole correction. Its k-mesh is 2×2 shifted for structures and 3×3 for energies, which are extrapolated from a Gaussian smearing of 0.2 eV. Each energy had a search for lower electronic states. rev-vdW-DF2's also tested for a magnet, and the other methods have spin only where it found one. In a bond or a structure the slab's atoms are marked (s) and the layer's (l), and z is from the slab's highest atom under the layer alone. Atoms count as bonded within 1.22 times the sum of their covalent radii plus 0.1 Å, and hollows of different stacking aren't told apart. Wavenumbers are with the slab held still, so by the reduced mass the stretch of a bond to one of its atoms is too low, by up to about half where that atom is much the lighter. The layer is held still too, so the stretch of a heavy atom's bond to one of its light atoms can be several times too low. The layer's copies are spectators, and whatever the equation names is added to them. Every structure has that same count, which stay whole on the slab but are arranged anew, and its energy is taken against the layer alone, as its own search arranged it, which needn't be the lowest way. What is added can squeeze the spectators into the rest of a small cell, which can cost more than on a wide face at this coverage. Only a metal atom that is added, bare or in a complex, may bond to spectators, and not if one of its ligands is their like. Any other bond to one counts as another species, and so as another step. Whether such a layer would form, or last at a process's temperature, isn't tested here.", "the_layer_alone_in_rev-vdW-DF2": {"copies_by_their_bonds": {"C to 2 Al and 4 Ti": 3, "C to 3 Al and 2 Ti": 2, "C to 2 Al and 2 Ti": 2, "C to 4 Al and 2 Ti": 2, "C to 3 Al and 1 Ti": 1, "C to 4 Al and 1 Ti": 1, "C to 3 Al and 4 Ti": 1}, "copies_under_a_slab_atom": 6, "it_rebuilds_the_face": "It moves atoms of the slab by up to about 1.4 Å."}, "known_errors": ["Against 9 binding energies of H, O and small molecules on Ru, Rh and Ir, derived from measurements, the mean absolute error was 0.33 eV (29% of the mean size) in rev-vdW-DF2, 0.49 (43%) in r²SCAN+rVV10, 0.33 (29%) in optB88-vdW and 0.29 (25%) in RPBE. In rev-vdW-DF2, all of them were too strong. RPBE's error is mostly that of NH₃ and two alkanes, which it binds too weakly or not at all. In rev-vdW-DF2, 7 differences between them of over 0.2 eV (0.61 on average) were 25% off, and 100% had the right sign. So rev-vdW-DF2 missed our pass mark (0.2 eV and 25%, with differences under 50% off and 85% right in sign). Trends between faces are barely tested. No measured case had a halogen, a precursor or a large ligand, or was on Mo or a compound.", "That check is of clean faces. Among spectators only two values were checked, water's binding among O on Ru and CO's barrier to burning among O on Rh (with 0.44 of a layer, against the measured 0.5), and the mean absolute error was 0.18 eV (20% of the mean size) in rev-vdW-DF2, 0.33 (37%) in r²SCAN+rVV10, 0.18 (21%) in optB88-vdW and 0.27 (30%) in RPBE. These are too few for a pass.", "A lower arrangement may exist. A fragment that is no step's reactant has seldom had such a start.", "Of 161 random states and tops on covered faces, a search twice as long from another seed found one lower by over 0.1 eV for 29 (18%), by 1.12 eV at most, and only a higher one for 25. It found one for 1 of the 2 that had none.", "In 14 random cases with no spin in the narrower cells, VASP's r²SCAN+rVV10 gave the saddles' heights over their two ends within 0.008 eV of this program's on average (1.0% of their mean size), and 0.04 eV at worst."], "search": "The learned potential PET-MAD relaxed 124 starts, and then 64 changes to the lowest. Some were set aside, as one of the slab's atoms left its site (12 starts); two spectators came within bonding distance (11 starts); it bonded to a spectator (1 start). Another learned potential relaxed the lowest again. DFT relaxed 5 of the proposed structures.", "reaction": "HN(CH3)2(g) → HN(CH3)2*", "its_energy_eV": {"covered": {"rev-vdW-DF2": -1.67, "r²SCAN+rVV10": -1.89, "optB88-vdW": -1.72, "RPBE": -0.99, "range": "0.90 eV, 57% of their mean size (0.22 eV without RPBE)", "signs": "agree"}, "clean": {"rev-vdW-DF2": -1.15, "r²SCAN+rVV10": -1.26, "optB88-vdW": -1.19, "RPBE": -0.56}}, "rise_from_the_clean_face_eV": {"rev-vdW-DF2": -0.51, "r²SCAN+rVV10": -0.63, "optB88-vdW": -0.53, "RPBE": -0.44, "range": "0.19 eV, 36% of their mean size (0.12 eV without RPBE)", "signs": "agree"}, "in_rev-vdW-DF2": {"bonded": "N to 1 Al", "bonded_on_the_clean_face": "N to 1 Al", "bonds_to_the_slab_Å": {"N5–Al(s)": [1.98]}, "own_bonds_Å": {"C1–N5": 1.49, "N5–C7": 1.49}, "bader_charge_e": "not given, as its basins were doubtful", "work_function_eV": {"the_layer_alone": 4.43, "with_it": 3.55}, "to_the_nearest_spectators_Å": ["N5–C(l) 3.41", "N5–C(l) 3.54", "H6–C(l) 3.74"], "structure_Å": "C1 0.00 0.00 2.07; H2 -0.36 0.42 3.02; H3 -0.82 0.00 1.34; H4 0.35 -1.03 2.23; N5 1.12 0.82 1.54; H6 0.73 1.78 1.35; C7 2.23 0.97 2.52; H8 2.71 -0.01 2.68; H9 2.96 1.68 2.13; H10 1.83 1.34 3.48; Al(s) 1.77 0.25 -0.25; C(l) 3.48 1.11 -0.90; C(l) 0.71 0.56 -1.96; C(l) 0.70 3.51 -1.97"}, "doubts": ["Some of these results are doubtful; see the notes after them."], "notes_on_the_results": {"doubts": ["HN(CH3)2*, with the layer, moves an atom of the slab by about 1.47 Å, so it doesn't simply lie on the face as that was cut.", "The layer itself may not last. In rev-vdW-DF2 a structure of it in which one of the slab's atoms left its site lay 0.56 eV lower, and was set aside."]}, "run_times": ["a search for a fragment's layers with the learned potential PET-MAD (102 atoms): 3,092 s on 16 vCPUs (AMD EPYC).", "anneals by molecular dynamics, and relaxations with a learned potential, and not DFT (96 atoms): 104 s on one shared H100.", "relaxations with a learned potential, and not DFT, 2 runs (96 to 106 atoms): 2 to 3 s each on one shared H100.", "rev-vdW-DF2 relaxation of a slab in our DFT code, 10 runs (96 to 106 atoms): 68 to 421 s each on 16 vCPUs (AMD EPYC, Intel Xeon).", "rev-vdW-DF2 single point on a slab in our DFT code, with a search for lower electronic states, 6 runs (96 to 106 atoms): 31 to 946 s each on 16 vCPUs (AMD EPYC, Intel Xeon).", "a search for a fragment's poses with the learned potential PET-MAD (94 atoms): 428 s on 16 vCPUs (AMD EPYC).", "a search for a fragment's poses among spectators with the learned potential PET-MAD (106 atoms): 732 s on 16 vCPUs (Intel Xeon).", "r²SCAN+rVV10 single point on a slab in our DFT code, with a search for lower electronic states, 3 runs (96 to 106 atoms): 283 to 342 s each on 16 vCPUs (AMD EPYC, Intel Xeon).", "optB88-vdW single point on a slab in our DFT code, with a search for lower electronic states, 3 runs (96 to 106 atoms): 54 to 92 s each on 16 vCPUs (AMD EPYC, Intel Xeon).", "RPBE single point on a slab in our DFT code, with a search for lower electronic states, 3 runs (96 to 106 atoms): 42 to 162 s each on 16 vCPUs (AMD EPYC, Intel Xeon).", "rev-vdW-DF2 force constants of an adsorbate by finite differences in our DFT code, 2 runs (106 atoms): 504 to 648 s each on 16 vCPUs (AMD EPYC)."]}